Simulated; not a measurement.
{"formula": "SnO2", "space_group": "P4_2/mnm", "property": "a dopant's or impurity's charge states, levels and formation energy", "of": {"defect": "interstitial Al"}, "series": ["Guests between the atoms in SnO2 (P4_2/mnm)", "Al between the atoms in different crystals"], "results": {"r²SCAN": {"method": {"name": "r²SCAN supercell at one k-point, searched from several starting structures in PBEsol, corrected for its size, and set against HSE06's band edges, with the energies of the states that are stable or nearly so from a larger supercell of 144 atoms", "program": "VASP 6.6.1 for the supercells and the alignment of the band edges, and our DFT code for the host's permittivities, gap in HSE06 and competing phases, with our own scripts for the search, the relaxations and the size correction", "known_error": "As it's run here, against 10 measured levels of interstitials (all in Si or Ge), this method was 0.08 eV off on average, or 7% of the gap (18% at worst), where guessing mid-gap is 27% off. Any that it didn't find in the gap (2) count as at its edge. That passed our mark. The tests of the method as it's run here weren't blind: the calculation, and our rules for which values count, were refined after results on those cases had been seen, though nothing was fitted to them. Formation energies were checked only for 8 interstitial 3d metals in Si, and were 0.43 eV (16%) from measured ones on average, and mostly too low.", "formation_energies": "They are VASP's, all lowered by 0.10 eV, which is our DFT code's difference from it on single points at a charge of +3, each with its own elements. That is because VASP's PAW files here are lighter."}, "values": {"host_band_gap_in_HSE06_eV": 2.85, "stable_charges": [3, 2, 1, 0], "further_charges_may_be_stable": true, "transition_levels": [{"charges": "+3/+2", "rests_on": "a hydrogen-like model with r²SCAN's band mass", "above_valence_band_eV": 2.63, "below_conduction_band_eV": 0.22, "kind": "shallow donor"}, {"charges": "+2/+1", "rests_on": "a hydrogen-like model with r²SCAN's band mass", "above_valence_band_eV": 2.75, "below_conduction_band_eV": 0.1, "kind": "shallow donor"}, {"charges": "+1/0", "rests_on": "a hydrogen-like model with r²SCAN's band mass", "above_valence_band_eV": 2.83, "below_conduction_band_eV": 0.02, "kind": "shallow donor"}], "formation_energy_with_fermi_level_at_valence_band_top_eV": {"+3": -5.36, "+2": -2.73, "+1": 0.03, "0": 2.85}, "formation_energy_with_fermi_level_in_mid_gap_eV": -1.08, "growth_for_these_energies": {"favours_the_defect": "most", "chemical_potentials_from_elements_at_0_K_eV": {"Al": -4.06}, "in_equilibrium_with": ["elemental Sn", "solid Al₂O₃ from the Materials Project"]}}, "bader_charges": {"method": "Bader's partition of r²SCAN's density in our DFT code, on VASP's structures and spins, in units of e. They are usually much smaller than formal charges.", "by_the_cell's_charge": {"+3": {"guest": 2.58, "nearest_neighbours": [{"element": "O", "count": 6, "mean_charge": -1.42, "in_the_perfect_crystal": -1.31}]}}}, "second_code": {"method": "Our DFT code repeated the stable states in r²SCAN as single points on VASP's structures and spins, with its own PAW files and its own energies of the elements. It then searched each for a lower electronic state, with the spin free and the atoms held. The structures, the band edges, any change in a larger supercell and any hydrogen-like estimate are taken from the first calculation, so those aren't checked.", "formation_energy_from_the_elements_in_mid_gap": {"VASP_eV": -5.04, "dft_eV": -5.14, "difference_as_percent": -2.0}, "search_by_charge": {"+3": "It found no state more than 0.05 eV lower."}}}, "HSE06": {"method": {"name": "HSE06 supercell at one k-point, with the atoms relaxed from where r²SCAN left them after a search in PBEsol, and corrected for its size, with r²SCAN's changes of energy in a larger supercell of 144 atoms", "program": "Our DFT code, after the semilocal runs in VASP 6.6.1, with our own scripts for the search, the relaxations and the size correction", "known_error": "As it's run here, against 9 measured levels of interstitials (all in Si or Ge), this method was 0.13 eV off on average, or 12% of the gap (28% at worst), where guessing mid-gap is 26% off. Any that it didn't find in the gap (2) count as at its edge. That missed our pass mark, since it lacked over a fifth of the levels. It gave no value for 1 more. The tests of the method as it's run here weren't blind: the calculation, and our rules for which values count, were refined after results on those cases had been seen, though nothing was fitted to them."}, "values": {"host_band_gap_eV": 2.86, "stable_charges": [3, 2, 1, 0], "further_charges_may_be_stable": true, "transition_levels": [{"charges": "+3/+2", "rests_on": "a hydrogen-like model with r²SCAN's band mass", "above_valence_band_eV": 2.64, "below_conduction_band_eV": 0.22, "kind": "shallow donor"}, {"charges": "+2/+1", "rests_on": "a hydrogen-like model with r²SCAN's band mass", "above_valence_band_eV": 2.76, "below_conduction_band_eV": 0.1, "kind": "shallow donor"}, {"charges": "+1/0", "rests_on": "a hydrogen-like model with r²SCAN's band mass", "above_valence_band_eV": 2.84, "below_conduction_band_eV": 0.03, "kind": "shallow donor"}]}}, "DD-RSH-CAM": {"method": {"name": "DD-RSH-CAM supercell at one k-point, with the atoms relaxed from where r²SCAN left them after a search in PBEsol, and corrected for its size, with r²SCAN's changes of energy in a larger supercell of 144 atoms", "program": "Our DFT code, after the semilocal runs in VASP 6.6.1, with our own scripts for the search, the relaxations and the size correction", "known_error": "As it's run here, against 9 measured levels of interstitials (all in Si or Ge), this method was 0.23 eV off on average, or 20% of the gap (54% at worst), and mostly too high, where guessing mid-gap is 26% off. Any that it didn't find in the gap (2) count as at its edge. That missed our pass mark, since it lacked over a fifth of the levels. It gave no value for 1 more. The tests of the method as it's run here weren't blind: the calculation, and our rules for which values count, were refined after results on those cases had been seen, though nothing was fitted to them."}, "values": {"host_band_gap_eV": 4.14, "stable_charges": [3, 2, 1, 0], "further_charges_may_be_stable": true, "transition_levels": [{"charges": "+3/+2", "rests_on": "a hydrogen-like model with r²SCAN's band mass", "above_valence_band_eV": 3.92, "below_conduction_band_eV": 0.22, "kind": "shallow donor"}, {"charges": "+2/+1", "rests_on": "a hydrogen-like model with r²SCAN's band mass", "above_valence_band_eV": 4.04, "below_conduction_band_eV": 0.1, "kind": "shallow donor"}, {"charges": "+1/0", "rests_on": "a hydrogen-like model with r²SCAN's band mass", "above_valence_band_eV": 4.12, "below_conduction_band_eV": 0.03, "kind": "shallow donor"}]}}}, "agreement": "The functionals r²SCAN, HSE06 and DD-RSH-CAM agree that this defect can turn positive (a donor level), and that it is stable at a charge of +3, +2, +1 and 0. A level counts here however deep it is, and needn't dope the crystal. Further charges may be stable in each. Of the levels that can be compared, (+3/+2) differs most: r²SCAN, HSE06 and DD-RSH-CAM make it shallow by the same hydrogen-like model, and differ by 3% of the gap. These results aren't independent: the hybrids start from r²SCAN's structures and spins, or from each other's, and try no other charge, and r²SCAN takes HSE06's band edges.", "formation_energy_from_the_elements_in_mid_gap": {"about": "The guest comes from its element at 0 K, and any atom that it replaces returns to its own, so no compound limits their chemical potentials. The Fermi level is in the middle of HSE06's gap, and each method has its own lowest charge there. The elements have r²SCAN's structures and magnetic orders in each method, but for weak moments and moves worth under 0.05 eV, and any change that r²SCAN found in a larger supercell is added in each. Unless it's noted otherwise, the r²SCAN and rev-vdW-DF2 values are VASP's, shifted by our DFT code's difference from it on single points in r²SCAN. The HSE06 value comes from the same code and supercells as its levels, with no dispersion forces. The rev-vdW-DF2 value comes from single points in VASP on r²SCAN's structures and spins, at each charge within 0.5 eV of the lowest in r²SCAN. HSE06's and rev-vdW-DF2's formation energies haven't been checked against measurements.", "r²SCAN": {"program": "VASP, shifted towards our DFT code", "charge": 3, "energy_eV": -5.14}, "HSE06": {"program": "our DFT code", "charge": 3, "energy_eV": -5.09, "by_charge_with_fermi_level_at_valence_band_top_eV": {"+3": -9.38}}, "rev-vdW-DF2": {"program": "VASP, shifted towards our DFT code", "charge": 3, "energy_eV": -5.01}, "agreement": {"on_the_sign": "they agree", "spread_eV": 0.13, "spread_as_percent_of_the_mean_size": 3}}, "explaining_quantities": {"about": "These are for the first supercell, and the charges that came out stable, except those whose energy is only an estimate. Each functional relaxes from the last one's structure, and stops once it's predicted to gain under 8 meV more (16 in r²SCAN, after its first step), so distances may be a few hundredths of an Å off its own minimum, or still the last one's. One k-point can split bonds that should be equal, by as much as 6% for a soft centre in a narrow gap, and so a splitting of that size doesn't show a real distortion. A guest's move off its site may be false too. Orbitals are Kohn–Sham ones at the supercell's one k-point, which misses the band edges, and count from that functional's own valence-band top with no correction for the cell's charge, so they aren't transition levels. The nearest atoms needn't all be bonded.", "host_band_edges_on_r²SCAN's_structure_with_the_mean_potentials_aligned": {"r²SCAN": {"valence_band_top_eV": 0.0, "conduction_band_bottom_eV": 1.8}, "HSE06": {"valence_band_top_eV": -0.92, "conduction_band_bottom_eV": 1.93}}, "host_static_permittivity_in_r²SCAN_principal_values": [9.6, 12.0, 12.0], "r²SCAN": {"moments_and_shares": "within VASP's atomic spheres", "by_charge": {"+3": {"nearest_atoms_Å": {"O": [1.8, 1.8, 1.99, 1.99, 2.0, 2.0]}, "largest_move_of_a_host_atom_Å": 0.36, "the_cell's_moment_μB": 0, "highest_filled_orbital": {"eV": -0.31, "percent_on_the_guest": 0}, "lowest_empty_orbital": {"eV": 2.49, "percent_on_the_guest": 0}}}}, "HSE06": {"moments_and_shares": "Hirshfeld's and Voronoi's, in our DFT code", "by_charge": {"+3": {"nearest_atoms_Å": {"O": [1.79, 1.79, 1.99, 2.0, 2.0, 2.0]}, "largest_move_of_a_host_atom_Å": 0.36, "the_cell's_moment_μB": 0, "highest_filled_orbital": {"eV": -0.3, "percent_on_the_guest": 0}, "lowest_empty_orbital": {"eV": 3.63, "percent_on_the_guest": 0}}}}, "DD-RSH-CAM": {"moments_and_shares": "Hirshfeld's and Voronoi's, in our DFT code", "by_charge": {"+3": {"nearest_atoms_Å": {"O": [1.77, 1.77, 1.99, 2.0, 2.0, 2.0]}, "largest_move_of_a_host_atom_Å": 0.36, "the_cell's_moment_μB": 0, "highest_filled_orbital": {"eV": -0.3, "percent_on_the_guest": 0}, "lowest_empty_orbital": {"eV": 4.96, "percent_on_the_guest": 0}}}}}, "structure": {"host": {"relaxed_in": "r²SCAN", "relaxed_by": "our DFT code", "cell": {"a": 4.759, "c": 3.201}, "sites": [["Sn", "2a", 0, 0, 0], ["O", "4f", 0.3059, 0.3059, 0]], "starting_structure": "a measured one from the Crystallography Open Database"}, "defect_in_r²SCAN": {"supercell_vectors_Å": [[9.519, 0.0, 0.0], [0.0, 9.519, 0.0], [0.0, 0.0, 9.603]], "the_16_nearest_atoms_from_the_guest_by_charge_Å": {"+3": [["O", -0.98, 1.5, 0.0], ["O", 0.98, -1.51, 0.0], ["O", 1.24, 0.74, 1.37], ["O", 1.24, 0.74, -1.37], ["O", -1.25, -0.74, -1.37], ["O", -1.25, -0.74, 1.37], ["Sn", 2.69, -0.09, 0.0], ["Sn", -2.7, 0.08, 0.0], ["Sn", 0.02, 2.5, 1.63], ["Sn", 0.02, 2.5, -1.63], ["Sn", -0.02, -2.5, 1.63], ["Sn", -0.02, -2.5, -1.63], ["O", 0.95, 3.3, 0.0], ["O", -0.95, -3.31, 0.0], ["O", -0.91, 1.48, 3.17], ["O", 0.9, -1.49, 3.17]]}}}, "notes": {"on all the methods": ["Charges from +3 to +1 were calculated, in a supercell of 72 atoms whose images lie 9.5 Å apart. There, at one mean-value k-point, away from Γ, VASP relaxed twelve defect structures with PBEsol, and then, with r²SCAN, the best at each charge that the defect held. A relaxation stops, often at its first step in the second functional, once it is predicted to gain under 4 meV more in the first or 8 meV in the second (16 after its first step), and that gain is counted. One that runs out of steps may have up to 50 meV left. The size correction (after Kumagai and Oba) uses a static permittivity of 9.6 to 12.0 by axis. Of the structures in PBEsol, 4 began from random places, at a charge of +3. Where PBEsol left other forms near the best there, the lowest few were relaxed in r²SCAN too. That stage found no clearly lower state that is counted.", "No run was made at a charge of 0, so a deeper state there isn't ruled out. No run was made at a negative charge, since the search stops where PBEsol shows no level of the defect's own for more electrons, so such a state isn't ruled out.", "Only its likeliest places and some random ones were calculated, so a lower one may have been missed.", "A guest that takes a host atom's site, and leaves that atom between the others, can count as this defect too, but the search often misses such forms. The values aren't compared with those of the two as separate defects, which may cost less.", "Only the nearest neighbours are listed, so longer bonds may be left out.", "Every value leaves out spin–orbit coupling, which in r²SCAN hardly changes the host's gap.", "The host was relaxed with its symmetry kept. On a coarser k-mesh that both codes took, VASP's gap with the supercell's PAW files differs from our DFT code's in HSE06 by −0.016 eV (−0.5%), and in DD-RSH-CAM by −0.038 eV (−0.9%).", "DD-RSH-CAM's share of exact exchange comes from the electronic permittivity in r²SCAN, and wasn't made self-consistent. Fitted to the screening in the random-phase approximation on r²SCAN's bands, its inverse range is 1.46 Å⁻¹.", "The search can still miss a lower structure. In 91 settled defects of a random sample, twelve further random starting structures at each charge that they held lowered the least energy at some Fermi level by over 0.1 eV in 11, in r²SCAN's first supercell. The median of those falls was 0.4 eV (17% of the gap), and the largest 1.9 eV. Counting unstable charges too, 27 of 424 states fell by over 0.1 eV. This record's values include no such further random structures.", "To scale any error here, 0.1 eV is 3.5% of this crystal's gap in HSE06. The tests and other runs of ours that the methods' notes cite mostly used earlier builds of the programs."], "on r²SCAN": ["Aligned by the mean electrostatic potential, HSE06's valence-band top lies 0.92 eV below r²SCAN's, and its conduction-band bottom 0.13 eV above r²SCAN's, whose gap is 1.80 eV with the supercell's settings. Unless it is said below, a deep level stays put while those edges move, so its depth changes by that edge's shift.", "With r²SCAN, VASP also relaxed the states that are stable or nearly so in a larger supercell, of 144 atoms whose images lie 13.5 Å apart, and corrected them likewise. That changed their energies by 0.00 eV at +3. The results include those changes, while the structures are the first cell's. Any other charge takes the change of the nearest one that was repeated. Counting from the valence-band top, the first cell alone gave (+3/+2) shallow, about 0.22 eV from the conduction-band bottom by a hydrogen-like model; (+2/+1) shallow, about 0.099 eV from the conduction-band bottom by a hydrogen-like model; (+1/0) shallow, about 0.025 eV from the conduction-band bottom by a hydrogen-like model.", "The level (+3/+2) is shallow: no deeper state of its electron was found by a search that began in PBEsol, and a hydrogen-like model with a calculated band mass of 0.22 free-electron masses binds it by roughly 0.22 eV. The level (+2/+1) is shallow: no deeper state of its electron was found by a search that began in PBEsol, and a hydrogen-like model with a calculated band mass of 0.22 free-electron masses binds it by roughly 0.099 eV. The level (+1/0) is shallow: no supercell had that charge, and a hydrogen-like model with a calculated band mass of 0.22 free-electron masses binds it by roughly 0.025 eV.", "At a charge of +3, it has 6 O at 1.80 to 2.00 Å.", "From its element at 0 K, whatever else that would form, it costs 4.06 eV less.", "O₂ is taken as no richer than at 1000 K and 1 bar, and all else is at 0 K. With the Fermi level less than 1.79 eV above the valence-band top its energy is below zero, so it would form until it had pushed the Fermi level back.", "The size correction reaches 2.1 eV in the first supercell, so the energy at a charge of +3 is less sure. HSE06 often makes so wide a gap too narrow, by a few tenths of an eV or, in the widest, by over 2 eV, so levels may lie further from one edge or both than is given, and one just inside the true gap may be missed. The edges' error also passes into the formation energies of charged states, and of those with a shallow or localised carrier.", "The chemical potentials rest on energies at 0 K in r²SCAN, by our DFT code, of the elements, the host and any competing phases, each relaxed within its symmetry and searched for lower magnetic states in small cells. Those phases were picked from lists of known and predicted crystals by earlier calculations and learned potentials' estimates, so one may have been missed. Unmeasured cells that seem to be only the host with a little of the guest weren't counted."], "on HSE06": ["Our DFT code then relaxed the perfect cell and two of the defect's structures in HSE06, on the same lattice. The perfect cell's atoms hardly moved. The valence-band top and the gap of 2.86 eV are HSE06's by our DFT code for the crystal's own cell, whose atoms were relaxed likewise, but on a k-mesh and with its symmetry kept. That widened the gap by 0.01 eV.", "At each structure's end our DFT code searched for a lower electronic state, with the net spin free. The atoms were held in that search, so it can miss a state that is lower only once they have moved. For the states that count it found none more than 0.03 eV lower.", "With r²SCAN, VASP also relaxed the states that are stable or nearly so in a larger supercell, of 144 atoms whose images lie 13.5 Å apart, and corrected them likewise. That changed their energies by 0.00 eV at +3. HSE06 wasn't run in that cell, and its energies at those charges are given the same changes. Any other charge takes the change of the nearest one that was repeated.", "As the Fermi level rises through the gap, the defect's charge goes from +3 to +2, then +1, then 0. (+3/+2) is shallow: no deeper state of its electron was found, and a hydrogen-like model with a calculated band mass of 0.22 free-electron masses binds it by roughly 0.22 eV. (+2/+1) is shallow: no deeper state of its electron was found, and a hydrogen-like model with a calculated band mass of 0.22 free-electron masses binds it by roughly 0.099 eV. (+1/0) is shallow: no supercell had that charge, and a hydrogen-like model with a calculated band mass of 0.22 free-electron masses binds it by roughly 0.025 eV. No negative state was found to be stable in the gap.", "Counting from the valence-band top, the study from r²SCAN's energies, in HSE06's gap of 2.85 eV on r²SCAN's structure, has (+3/+2) shallow, about 0.22 eV from the conduction-band bottom by a hydrogen-like model; (+2/+1) shallow, about 0.099 eV from the conduction-band bottom by a hydrogen-like model; (+1/0) shallow, about 0.025 eV from the conduction-band bottom by a hydrogen-like model.", "At a charge of +3, it has 6 O at 1.79 to 2.00 Å.", "In HSE06 some of the charge is in a band at a charge of +2, so that state is left out.", "The defect's own relaxation in HSE06 gained 0.02 eV at +3.", "These further numbers aren't settled. A state at a charge of +2 isn't counted, since some of the charge is in a band. If it is counted, then by HSE06's own states, at +3 and +2, (+3/+2) lies 0.10 eV inside the conduction band. The energy of so spread an electron depends on the cell. At its one k-point, the perfect crystal's lowest empty level lies 1.00 eV above the conduction-band bottom, and the electron gains up to 0.15 eV by exchange with itself.", "A shallow level's depth isn't the hybrid's own, since the model takes the mass and permittivity that the study in r²SCAN used. HSE06 often makes so wide a gap too narrow, by a few tenths of an eV or, in the widest, by over 2 eV, so levels may lie further from one edge or both than is given, and one just inside the true gap may be missed."], "on DD-RSH-CAM": ["Our DFT code then relaxed the perfect cell and two of the defect's structures in DD-RSH-CAM, on the same lattice. The perfect cell's atoms moved by up to 0.01 Å, which gained 0.02 eV, and the defect's structures were given the same moves beforehand. The valence-band top and the gap of 4.14 eV are DD-RSH-CAM's by our DFT code for the crystal's own cell, whose atoms were relaxed likewise, but on a k-mesh and with its symmetry kept. That widened the gap by 0.02 eV. DD-RSH-CAM's share of exact exchange falls from 100% at short range to 24% at long range, which is the inverse of the crystal's electronic permittivity, and is half way between at 0.3 Å.", "At each structure's end our DFT code searched for a lower electronic state, with the net spin free. The atoms were held in that search, so it can miss a state that is lower only once they have moved. For the states that count it found none more than 0.03 eV lower.", "With r²SCAN, VASP also relaxed the states that are stable or nearly so in a larger supercell, of 144 atoms whose images lie 13.5 Å apart, and corrected them likewise. That changed their energies by 0.00 eV at +3. DD-RSH-CAM wasn't run in that cell, and its energies at those charges are given the same changes. Any other charge takes the change of the nearest one that was repeated.", "As the Fermi level rises through the gap, the defect's charge goes from +3 to +2, then +1, then 0. (+3/+2) is shallow: no deeper state of its electron was found, and a hydrogen-like model with a calculated band mass of 0.22 free-electron masses binds it by roughly 0.22 eV. (+2/+1) is shallow: no deeper state of its electron was found, and a hydrogen-like model with a calculated band mass of 0.22 free-electron masses binds it by roughly 0.099 eV. (+1/0) is shallow: no supercell had that charge, and a hydrogen-like model with a calculated band mass of 0.22 free-electron masses binds it by roughly 0.025 eV. No negative state was found to be stable in the gap.", "Counting from the valence-band top, the study from r²SCAN's energies, in HSE06's gap of 2.9 eV, has (+3/+2) shallow, about 0.22 eV from the conduction-band bottom by a hydrogen-like model; (+2/+1) shallow, about 0.099 eV from the conduction-band bottom by a hydrogen-like model; (+1/0) shallow, about 0.025 eV from the conduction-band bottom by a hydrogen-like model.", "At a charge of +3, it has 6 O at 1.77 to 2.00 Å.", "In DD-RSH-CAM some of the charge is in a band at a charge of +2, so that state is left out.", "The defect's own relaxation in DD-RSH-CAM gained 0.07 eV at +3.", "These further numbers aren't settled. A state at a charge of +2 isn't counted, since some of the charge is in a band. If it is counted, then by DD-RSH-CAM's own states, at +3 and +2, (+3/+2) lies 0.23 eV below the conduction-band bottom. The energy of so spread an electron depends on the cell. At its one k-point, the perfect crystal's lowest empty level lies 1.07 eV above the conduction-band bottom, and the electron gains up to 0.45 eV by exchange with itself.", "A shallow level's depth isn't the hybrid's own, since the model takes the mass and permittivity that the study in r²SCAN used. In our tests on oxides of Zn, Cd or main-group metals, DD-RSH-CAM's gap was usually wider than the measured one, in nine of them by 0.7 eV on average. So this gap may be too wide, and levels may lie nearer one edge or both than is given."]}, "run_times": ["HSE06 single point, with a search for lower states, in our DFT code (72 atoms): 282 s on 8 vCPUs (AMD EPYC).", "HSE06 relaxation, with a search for lower states, in our DFT code, 3 runs (72 to 73 atoms): 135 to 929 s each on 8 vCPUs (AMD EPYC, Intel Xeon).", "HSE06 band edges of the host in our DFT code (6 atoms): 7 s on 16 vCPUs (AMD EPYC).", "HSE06 relaxation of the host's own cell in our DFT code (6 atoms): 16 s on 8 vCPUs (AMD EPYC).", "HSE06 band edges of the host in our DFT code (6 atoms): 15 s on 8 vCPUs (AMD EPYC).", "DD-RSH-CAM single point, with a search for lower states, in our DFT code (72 atoms): 334 s on 8 vCPUs (AMD EPYC).", "DD-RSH-CAM relaxation, with a search for lower states, in our DFT code, 3 runs (72 to 73 atoms): 217 to 1,027 s each on 8 vCPUs (AMD EPYC, Intel Xeon).", "DD-RSH-CAM band edges of the host in our DFT code (6 atoms): 11 s on 16 vCPUs (AMD EPYC).", "DD-RSH-CAM relaxation of the host's own cell in our DFT code (6 atoms): 16 s on 8 vCPUs (AMD EPYC).", "DD-RSH-CAM band edges of the host in our DFT code (6 atoms): 15 s on 8 vCPUs (AMD EPYC).", "HSE06 single point of a reference in our DFT code (1 atoms): 11 s on 8 vCPUs (AMD EPYC).", "r²SCAN single point, with a search for lower states, in our DFT code, 2 runs (72 to 73 atoms): 32 to 104 s each on 8 vCPUs (AMD EPYC, Intel Xeon).", "r²SCAN single point of a reference in our DFT code (1 atoms): 3 s on 8 vCPUs (AMD EPYC)."]}